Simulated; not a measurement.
{"formula": "CoAs2O6", "space_group": "P-31m", "property": "shifts of the vibrations at Γ with pressure", "method": {"name": "harmonic modes at Γ, from force constants by displacements in r²SCAN+U, in cells with 2% less and more volume, with the shape and atoms relaxed, in the same magnetic order", "program": "The DFT code, with our own scripts for the modes and their slopes", "known_error": "We haven't tested a magnet's slopes against measurement, but in 14 insulators without moments, half of 62 measured slopes, all under 10 cm⁻¹ per GPa, were met within 0.4."}, "notes": ["A Grüneisen parameter is −d ln ν/d ln V, and a slope is that times the frequency over the bulk modulus, both at zero pressure and 0 K.", "Polar modes are taken at their transverse frequencies.", "In our tests, two codes' Grüneisen parameters differed by up to 0.15 for lines above 170 cm⁻¹, and mostly by up to 0.4 for those from 90 to 150, and none under 90 was compared.", "The remaining notes are on the crystal's structure and ground state.", "In our tests on oxides, the gap in r²SCAN with a U missed measured ones by 0.5 eV on average, and was about as often too wide as too narrow.", "r²SCAN+U can choose the wrong magnetic order, or give one to a crystal that really has none."], "structure": {"cell": {"a": 4.789, "c": 4.503}, "sites": [["Co", "1a", 0, 0, 0], ["As", "2d", "1/3", "2/3", 0.5], ["O", "6k", 0.3638, 0, 0.276]], "relaxed_in": "r²SCAN+U (U = 2.3 eV on Co)", "starting_structure": "a calculated one from the Materials Project"}, "values": {"highest_mode_slope_cm-1_per_GPa": 3.9, "highest_mode_gruneisen_parameter": 0.82, "least_gruneisen_parameter_of_modes_from_50_cm-1": 0.2, "modes": [{"frequency_cm-1": 178, "symmetry": "A2u", "allowed_in": "infrared", "gruneisen_parameter": 2.68, "slope_cm-1_per_GPa": 3.0, "kinetic_energy_and_motion": "Co 76%, O 18%"}, {"frequency_cm-1": 192, "symmetry": "A2g", "allowed_in": "neither Raman nor infrared", "gruneisen_parameter": 0.2, "slope_cm-1_per_GPa": 0.2, "kinetic_energy_and_motion": "As 96%"}, {"frequency_cm-1": 205, "symmetry": "Eu", "allowed_in": "infrared", "gruneisen_parameter": 3.47, "slope_cm-1_per_GPa": 4.5, "kinetic_energy_and_motion": "Co 80%"}, {"frequency_cm-1": 324, "symmetry": "Eg", "allowed_in": "Raman", "gruneisen_parameter": 0.9, "slope_cm-1_per_GPa": 1.9, "kinetic_energy_and_motion": "O 93%"}, {"frequency_cm-1": 355, "symmetry": "A2u", "allowed_in": "infrared", "gruneisen_parameter": 1.26, "slope_cm-1_per_GPa": 2.9, "kinetic_energy_and_motion": "O 89%"}, {"frequency_cm-1": 375, "symmetry": "Eu", "allowed_in": "infrared", "gruneisen_parameter": 0.49, "slope_cm-1_per_GPa": 1.2, "kinetic_energy_and_motion": "O 80%, As 20%"}, {"frequency_cm-1": 420, "symmetry": "Eg", "allowed_in": "Raman", "gruneisen_parameter": 0.73, "slope_cm-1_per_GPa": 2.0, "kinetic_energy_and_motion": "As 89%"}, {"frequency_cm-1": 449, "symmetry": "A1g", "allowed_in": "Raman", "gruneisen_parameter": 0.93, "slope_cm-1_per_GPa": 2.6, "kinetic_energy_and_motion": "O 100%"}, {"frequency_cm-1": 550, "symmetry": "Eg", "allowed_in": "Raman", "gruneisen_parameter": 0.91, "slope_cm-1_per_GPa": 3.2, "kinetic_energy_and_motion": "O 98%; stretches As–O"}, {"frequency_cm-1": 551, "symmetry": "Eu", "allowed_in": "infrared", "gruneisen_parameter": 1.2, "slope_cm-1_per_GPa": 4.2, "kinetic_energy_and_motion": "O 83%, As 16%; stretches As–O"}, {"frequency_cm-1": 617, "symmetry": "Eu", "allowed_in": "infrared", "gruneisen_parameter": 0.97, "slope_cm-1_per_GPa": 3.8, "kinetic_energy_and_motion": "O 100%; stretches As–O"}, {"frequency_cm-1": 627, "symmetry": "A2g", "allowed_in": "neither Raman nor infrared", "gruneisen_parameter": 0.81, "slope_cm-1_per_GPa": 3.2, "kinetic_energy_and_motion": "O 96%; stretches As–O"}, {"frequency_cm-1": 635, "symmetry": "A2u", "allowed_in": "infrared", "gruneisen_parameter": 0.68, "slope_cm-1_per_GPa": 2.7, "kinetic_energy_and_motion": "O 61%, As 38%; stretches As–O"}, {"frequency_cm-1": 709, "symmetry": "A1u", "allowed_in": "neither Raman nor infrared", "gruneisen_parameter": 0.78, "slope_cm-1_per_GPa": 3.5, "kinetic_energy_and_motion": "O 100%; stretches As–O"}, {"frequency_cm-1": 737, "symmetry": "A1g", "allowed_in": "Raman", "gruneisen_parameter": 0.85, "slope_cm-1_per_GPa": 4.0, "kinetic_energy_and_motion": "O 100%; stretches As–O"}, {"frequency_cm-1": 742, "symmetry": "Eg", "allowed_in": "Raman", "gruneisen_parameter": 0.82, "slope_cm-1_per_GPa": 3.9, "kinetic_energy_and_motion": "O 98%; stretches As–O"}], "bulk_modulus_GPa": 157, "percent_change_of_axes_for_1_percent_of_volume": {"a": 0.2, "c": 0.6}}, "ground_state": {"method": "r²SCAN+U", "program": "dft", "energy_above_hull_meV_per_atom": 0, "magnetic_order": "antiferromagnetic"}, "notes_on_the_results": {"notes": ["A separate calculation of its harmonic spectrum, by frozen waves, found no imaginary mode at its own wavevectors."]}, "run_times": {"this_property": ["r²SCAN+U relaxation in a fixed cell, 5 runs (18 atoms, 256 k-points, spin-polarised): from 14 s (2 steps) to 17 s (3 steps) on 16 vCPUs (AMD EPYC), summing to 76 s.", "r²SCAN+U finite-difference Γ-point phonons with their ground state, 3 runs (18 atoms, 75 k-points, spin-polarised): 1.7 to 2.4 min each on 16 vCPUs (AMD EPYC), summing to 6.0 min.", "Together these used 1.9 vCPU-hours."]}}